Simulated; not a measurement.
{"material": "amorphous Al₅₈B₄₂ oxynitride with 30% N", "family": "silicate glasses and oxynitrides", "design": {"base": "Al", "second": "B", "second_percent": 42, "third": null, "third_percent": 0, "fourth": null, "fourth_percent": 0, "nitrogen": 30}, "nominal_atomic_percent": {"Al": 25.17, "B": 18.23, "N": 16.98, "O": 39.62}, "method": "The learned potential PET-MAD-S 1.6 cooled 6 melts of about 99 atoms (starting temperature 3200 to 3800 K) at 87 to 110 K/ps, with its pressure corrected to DFT's, to 45% of their starting temperature, and then to 300 K in a few ps. r²SCAN+rVV10 then relaxed each glass's atoms and volume at 0 K. Springs kept the hot anions from pairing. So fast a quench leaves more disorder than a real glass has, and the composition may really crystallise or unmix. VASP then calculated the cells in r²SCAN+rVV10 at one k-point, without spin. A cell counts as relaxed if no force is over 0.15 eV/Å. A learned potential proposes how the ions follow a strain or a field, and directions in which it slides are pinned. That can leave one cell's modulus a fifth too high. The moduli are Voigt's averages, an upper bound. Neighbours are counted within 1.32 times the cation's usual distance to its three nearest anions, and their means are over the cations. The mean bond length averages each kind of bond's median. The formation energy is from the elements' crystals and molecules, whose runs had their own cutoff and k-meshes, with no correction. The electrons' responses are plain r²SCAN's. The spectrum is of independent electrons on a finer mesh, with the empty bands raised by HSE06's shift. Tauc's line is fitted where α is 30,000 to 200,000 per cm, and no gap is given where it ends well below the cells' lowest transitions. The index is at 633 nm, from ε∞ in a finite field, with that spectrum's dispersion.", "check_against_measurements": {"summary": "Against measurements on dense films and bulk glasses of oxides and oxynitrides, this method's mean error, and its root-mean-square error in a change, were: density 1% low and 5% (45 cases); Young's modulus 18% low and 21% (29 cases); index 1% high and 3% (34 cases); dielectric constant κ 3% low and 37% (76 cases); Tauc gap 13% low and 23% (31 cases, and 1 with no value). Over amorphous materials of all sorts, they were 1% high and 2% for 50 bond lengths, and 1% high and 13% for 53 coordination numbers. No formation energy or thermal conductivity was compared.", "properties": {"density": {"bar": "met", "least_change_taken_as_resolved": "12%"}, "Young's modulus": {"bar": "missed, with an error in a change of 21% (23% among films), against a bar of 11% and 64% for predicting no change", "least_change_taken_as_resolved": "26%"}, "refractive index": {"bar": "missed, with an error in a change of 4.1% among films, against a bar of 3.5% and 19% for predicting no change", "least_change_taken_as_resolved": "7%"}, "dielectric constant κ": {"bar": "missed, with an error in a change of 37% (45% among films), against a bar of 15% and 90% for predicting no change", "least_change_taken_as_resolved": "57%"}, "Tauc gap": {"bar": "missed, with an error in a change of 23%, against a bar of 9% and 39% for predicting no change", "least_change_taken_as_resolved": "26%"}, "mean bond length": {"bar": "missed, with an error in a change of 2.7% among films, against a bar of 2% and 22% for predicting no change", "least_change_taken_as_resolved": "4%"}, "mean coordination number": {"bar": "missed, with an error in a change of 13% (15% among films), against a bar of 10% and 69% for predicting no change", "least_change_taken_as_resolved": "17%"}}}, "density_g_per_cm3": {"mean": 2.792, "standard_error": 0.025, "cells": 6}, "youngs_modulus_gpa": {"mean": 150.238, "standard_error": 6.07, "cells": 6}, "refractive_index": {"mean": 1.755, "standard_error": 0.004, "cells": 4}, "static_dielectric_constant": {"mean": 7.463, "standard_error": 0.142, "cells": 4}, "tauc_gap_ev": {"mean": 5.247, "standard_error": 0.091, "cells": 4}, "mean_coordination": {"mean": 3.907, "standard_error": 0.034, "cells": 6}, "mean_bond_length_angstrom": {"mean": 1.705, "standard_error": 0.004, "cells": 6}, "formation_energy_ev_per_atom": {"mean": -2.343, "standard_error": 0.004, "cells": 6}, "reuss_lower_bound_on_youngs_modulus_gpa": 141.606, "neighbours": {"Al": {"N": {"number": 1.315, "median_distance_angstrom": 1.894}, "O": {"number": 3.208, "median_distance_angstrom": 1.824}}, "B": {"N": {"number": 1.407, "median_distance_angstrom": 1.439}, "O": {"number": 1.648, "median_distance_angstrom": 1.405}}, "N": {"Al": {"number": 1.941, "median_distance_angstrom": 1.894}, "B": {"number": 1.505, "median_distance_angstrom": 1.439}}, "O": {"Al": {"number": 2.043, "median_distance_angstrom": 1.824}, "B": {"number": 0.761, "median_distance_angstrom": 1.405}}}, "spectrum": {"note": "Near and below the gap it includes the defect states that so fast a quench leaves.", "photon_energy_ev": [4.2, 4.7, 5.2, 5.7, 6.2, 6.7, 7.2, 7.7, 8.2], "epsilon_2": [0.0, 0.002, 0.036, 0.128, 0.291, 0.652, 0.976, 1.525, 1.817]}, "notes_on_the_results": {"remarks": ["HSE06's highest filled and lowest empty levels at Γ, which may be a defect's, lie 4.89, 4.44, 4.62, 4.37 eV apart in the cells. It puts the six levels on each side of the gap 0.94 eV further apart, on average, than r²SCAN does.", "Tauc's line is fitted to the cells' mean r²SCAN spectrum of independent electrons, raised by that much, where α is 30,000 to 200,000 cm⁻¹. α first reaches 10,000 cm⁻¹ at 5.45 eV and 100,000 cm⁻¹ at 6.65 eV.", "The cells' own indices are 1.755, 1.763, 1.744, 1.756, and those cells' mean density is 2.814 g/cm³."]}, "run_times": ["melt and quench on the learned potential PET-MAD-S 1.6 (with VASP's single points, to correct its pressure), 6 runs (97 to 99 atoms): 6,428 to 7,538 s each on 4 vCPUs (AMD EPYC).", "r²SCAN+rVV10 relaxation in VASP, 6 runs (97 to 99 atoms): 246 to 533 s each on 16 vCPUs (AMD EPYC, Intel Xeon).", "r²SCAN response to a field in VASP, 4 runs (97 to 99 atoms): 298 to 829 s each on 16 vCPUs (AMD EPYC, Intel Xeon).", "r²SCAN+rVV10 force constants in VASP, 4 runs (97 to 99 atoms): 438 to 540 s each on 16 vCPUs (AMD EPYC, Intel Xeon).", "r²SCAN+rVV10 elastic constants in VASP, 6 runs (97 to 99 atoms): 464 to 1,943 s each on 16 vCPUs (AMD EPYC, Intel Xeon).", "HSE06 levels in VASP, 4 runs (97 to 99 atoms): 92 to 134 s each on 16 vCPUs (AMD EPYC).", "r²SCAN optical spectrum in VASP, 4 runs (97 to 99 atoms): 398 to 593 s each on 16 vCPUs (AMD EPYC)."]}